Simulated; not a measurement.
{"formula": "Ba2Mg3Ge4", "space_group": "C2/m", "property": "band gap", "method": {"name": "HSE06, without phonons or spin–orbit coupling", "program": "dft", "known_error": "In our tests HSE06 closed several narrow gaps, of up to 0.3 eV, and an optical one of 0.75 eV. A zero can also be false where the real crystal has a lower symmetry."}, "values": {"band_gap_eV": 0.0}, "structure": {"cell": {"a": 12.428, "b": 4.639, "c": 15.87, "beta": 94.16}, "sites": [["Ba", "4i", 0.0582, 0, 0.3678], ["Ba", "4i", 0.1555, 0, 0.0925], ["Mg", "4i", 0.1066, 0, 0.8438], ["Mg", "4i", 0.2204, 0, 0.5687], ["Mg", "4i", 0.3344, 0, 0.2974], ["Ge", "4i", 0.278, 0, 0.7444], ["Ge", "4i", 0.3957, 0, 0.4699], ["Ge", "4i", 0.4313, 0, 0.0555], ["Ge", "4i", 0.4825, 0, 0.7914]], "relaxed_in": "r²SCAN", "starting_structure": "a guess, made by putting other elements into another crystal's structure, and relaxing or resizing it with learned potentials"}, "ground_state": {"method": "r²SCAN", "program": "dft", "energy_above_hull_meV_per_atom": 7, "band_gap_eV": 0.0, "magnetic_order": "none"}, "notes_on_the_results": {"notes": ["The valence and conduction bands overlap, by at least 0.52 eV."]}, "run_times": {"this_property": ["HSE06 single point with band energies (18 atoms, 54 k-points, bands at 10 k-points): 41 s on 32 vCPUs (AMD EPYC)."]}}